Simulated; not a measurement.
{"formula": "Ag7CoF12", "space_group": "P-1", "property": "band gap", "method": {"name": "HSE06, without phonons or spin–orbit coupling", "program": "dft", "known_error": "In our tests on 44 magnetic insulators of 3d metals, HSE06 missed the measured gap, mostly an edge of absorption, by 0.7 eV on average, and was usually too wide."}, "notes": ["The least direct gap is taken within one spin.", "HSE06's band edges were sought on its k-mesh, at points where the ground state's bands lie at or near their edges, and where its own levels pointed to a narrower gap. So a place that symmetry doesn't fix is usually taken from those bands, and is only rough.", "HSE06 can hold up moments and open a false gap in a compound that is really a metal, as many with one d electron or a mixed valence are.", "Coordinates of k are in the reciprocal axes of the conventional cell.", "The remaining notes are on the crystal's structure and ground state.", "r²SCAN+U can choose the wrong magnetic order, or give one to a crystal that really has none.", "With a U, an order of the d orbitals can distort a crystal far more than it really does."], "caution": "The crystal's structure or ground state is in some doubt; see the notes after the results.", "values": {"band_gap_eV": 0.95, "gap_type": "indirect, but nearly direct", "valence_top_at": "zone-boundary point k = (0.5, 0.5, 0.5)", "conduction_bottom_at": "near k = (0.21, 0.56, 0.46)", "least_direct_gap_eV": 0.96, "least_direct_gap_at": "zone-boundary point k = (0, 0.5, 0.5)", "sizes_of_the_largest_moments_within_atomic_spheres_μB": {"Co": 3.17, "Ag": 0.52, "F": 0.12}}, "structure": {"cell": {"a": 5.446, "b": 7.065, "c": 8.216, "alpha": 71.45, "beta": 85.56, "gamma": 68.27}, "sites": [["Ag", "1a", 0, 0, 0], ["Ag", "2i", 0.2287, 0.51, 0.878], ["Ag", "2i", 0.2797, 0.4828, 0.3759], ["Ag", "2i", 0.4332, 0.0383, 0.7529], ["Co", "1b", 0, 0, 0.5], ["F", "2i", 0.1781, 0.8413, 0.3484], ["F", "2i", 0.2285, 0.1562, 0.4296], ["F", "2i", 0.2311, 0.4112, 0.6598], ["F", "2i", 0.257, 0.1932, 0.0301], ["F", "2i", 0.2576, 0.8003, 0.6928], ["F", "2i", 0.2668, 0.623, 0.085]], "relaxed_in": "r²SCAN+U (U = 2.3 eV on Co)", "starting_structure": "a calculated one from the Alexandria database"}, "ground_state": {"method": "r²SCAN+U", "program": "dft", "energy_above_hull_meV_per_atom": 8, "band_gap_eV": 0.24, "magnetic_order": "ferrimagnetic", "kind_of_order_is_decided_in_this_method": false}, "notes_on_the_results": {"notes": ["Both edges belong to the majority spin.", "The remaining notes are on the crystal's structure and ground state.", "The crystal's relaxation moved far from the starting structure.", "The crystal's relaxation began in space group R-3 with 20 atoms in the primitive cell, and didn't keep that symmetry.", "The magnetic order is undecided, since the lowest states are too close to rank with confidence."]}, "run_times": {"this_property": ["HSE06 single point with band energies, 3 runs (20 atoms, 36 k-points, spin-polarised): from 2.8 min (bands at 11 k-points) to 3.3 min (bands at 7 k-points) on 16 vCPUs (AMD EPYC), summing to 9.2 min.", "PBEsol+U single point, 2 runs (20 atoms, 12 k-points, spin-polarised): 18 to 20 s each on 4 vCPUs (AMD EPYC).", "PBEsol+U search for the lowest filling of the orbitals (20 atoms, 12 k-points, spin-polarised, light settings): 1.8 min on 4 vCPUs (AMD EPYC).", "Together these used 2.6 vCPU-hours."]}}